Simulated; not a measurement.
{"formula": "Mg2SnBi", "space_group": "P1", "property": "relaxed structure and formation energy", "method": {"name": "r²SCAN+rVV10", "program": "our DFT code"}, "notes": ["The values with spin–orbit coupling rest on a further run, with no atom moved. All the others leave it out. In our tests on six compounds, our DFT code and VASP differed by 0.01 eV per atom on average in the coupling's effect on the formation energy.", "The hull is built from a list of measured and predicted phases of these elements, in the same method. Most of those were relaxed by a learned potential and then loosely by DFT, which in a few left the potential's cell as it was.", "Without spin–orbit coupling, which lowers free atoms of Tl, Pb, Bi and Po, the cohesive energy is too high.", "The states at the Fermi level are averaged over about 0.1 eV.", "A label such as Mg1 counts that element's sites, in the structure's order.", "The formation energy is relative to hcp Mg, grey Sn and rhombohedral Bi.", "Our list of phases has no other structure of this formula, so none was compared."], "structure": {"cell": {"a": 4.613, "b": 5.481, "c": 9.361, "alpha": 83.04, "beta": 77.5, "gamma": 82.68}, "sites": [["Mg", "1a", 0, 0, 0], ["Mg", "1a", 0.1602, 0.4349, 0.1949], ["Mg", "1a", 0.351, 0.4854, 0.7923], ["Mg", "1a", 0.7058, 0.7362, 0.4553], ["Sn", "1a", 0.3484, 0.0064, 0.6932], ["Sn", "1a", 0.8993, 0.2218, 0.5286], ["Bi", "1a", 0.2682, 0.9136, 0.272], ["Bi", "1a", 0.7478, 0.5288, 0.9941]], "relaxed_in": "r²SCAN+rVV10", "before_relaxation": {"source": "a calculated one from the Alexandria database", "space_group": "P1", "cell": {"a": 4.672, "b": 5.603, "c": 9.415, "alpha": 82.2, "beta": 75.86, "gamma": 81.53}, "sites": [["Mg", "1a", 0, 0, 0], ["Mg", "1a", 0.1606, 0.4232, 0.1879], ["Mg", "1a", 0.3803, 0.4834, 0.7756], ["Mg", "1a", 0.7382, 0.7398, 0.4502], ["Sn", "1a", 0.3468, 0.0085, 0.6865], ["Sn", "1a", 0.9082, 0.2208, 0.5169], ["Bi", "1a", 0.3132, 0.8953, 0.2538], ["Bi", "1a", 0.7602, 0.5337, 0.9812]]}}, "values": {"formation_energy_eV_per_atom": -0.15, "energy_above_hull_meV_per_atom": 93, "cohesive_energy_eV_per_atom": 2.56, "band_gap_eV": 0.0, "states_at_fermi_level_per_eV_per_atom": 0.05, "unenhanced_sommerfeld_coefficient_mJ_per_K2_per_mol_of_atoms": 0.12, "density_g_per_cm3": 5.48, "volume_Å3_per_atom": 28.51, "magnetic_order": "none", "formation_energy_with_spin_orbit_eV_per_atom": -0.138, "band_gap_with_spin_orbit_eV": 0.0, "states_at_fermi_level_with_spin_orbit_per_eV_per_atom": 0.07, "dimensions_of_bonding": 3, "is_polar": true, "nearest_neighbours_Å": {"Mg–Bi": 2.87, "Mg–Sn": 2.89}, "neighbours": {"Mg1": "1 Sn at 2.97 Å, 3 Bi (2 at 2.98 and 1 at 3.03 Å) and 3 Mg (1 at 3.41, 1 at 3.46 and 1 at 3.48 Å)", "Mg2": "4 Bi at 2.87 to 3.01 Å, 1 Sn at 3.23 Å and 3 Mg (1 at 3.31, 1 at 3.41 and 1 at 3.48 Å)", "Mg3": "3 Sn (2 at 2.89 and 1 at 3.44 Å), 2 Bi at 2.95 and 3.01 Å and 2 Mg at 3.44 and 3.46 Å [1 more Sn at 4.05 Å]", "Mg4": "3 Sn (1 at 2.89, 1 at 2.91 and 1 at 3.11 Å), 2 Bi at 2.93 and 2.99 Å and 2 Mg at 3.31 and 3.44 Å", "Sn1": "4 Mg (2 at 2.89, 1 at 2.91 and 1 at 2.97 Å) and 2 Sn at 2.89 and 2.98 Å", "Sn2": "4 Mg at 2.89 to 3.44 Å, 2 Sn at 2.89 and 2.98 Å and 1 Bi at 3.16 Å [1 more Mg at 4.05 Å]", "Bi1": "5 Mg at 2.87 to 3.03 Å and 1 Sn at 3.16 Å", "Bi2": "6 Mg at 2.91 to 3.01 Å"}, "shortest_distances_of_other_pairs_Å": {"Bi–Bi": 3.71}, "lowest_mixture_of_other_formulas": [{"formula": "Mg3Bi2", "space_group": "P-3m1", "share_of_atoms": 0.625, "formation_energy_eV_per_atom": -0.31, "structure_is_from": "the Materials Project"}, {"formula": "Mg2Sn", "space_group": "Fm-3m", "share_of_atoms": 0.188, "formation_energy_eV_per_atom": -0.262, "structure_is_from": "the Materials Project"}, {"formula": "Sn", "share_of_atoms": 0.188}], "energy_above_that_mixture_meV_per_atom": 93}, "notes_on_the_results": {"notes": ["DFT reaches this structure both by itself and after a learned potential has taken the relaxation's first steps. No distortion of lower symmetry was looked for, except any that an order of spins or orbitals brings, so the crystal may be unstable against one.", "No moments survive from a start with parallel spins.", "It has no gap, as the valence and conduction bands overlap, by at least 0.38 eV.", "With spin–orbit coupling it has no gap, as the valence and conduction bands overlap by at least 0.38 eV. Without it there is none, as they overlap by at least 0.38 eV. The two overlaps come from different k-points, so a change in them needn't all be the coupling's."], "on_the_method": {"known_error": "On compounds with a large volume per atom in our tests, it missed measured formation enthalpies by 0.06 eV per atom and volumes by 1.7% on average. Its competing phases and elements may have used any of our builds. Put on one zero, their energies agreed within 0.13 meV per atom in nine of ten, but about one magnetic run in fifty ended in another state."}}, "run_times": {"relaxation_and_ground_state": ["The learned potential PET-MAD, first guess at the structure, which DFT may not use (8 atoms): 15 s on 4 vCPUs (AMD EPYC).", "Our DFT code, r²SCAN+rVV10 single point, 2 runs (8 atoms, 40 k-points, spin-polarised): 18 to 21 s each on 4 vCPUs (AMD EPYC).", "Our DFT code, r²SCAN+rVV10 single point, 3 runs (8 atoms): from 8 s (160 k-points, light settings) to 68 s (432 k-points) on 16 vCPUs, summing to 92 s.", "Our DFT code, r²SCAN+rVV10 relaxation, 2 runs (8 atoms): 12 s (72 k-points, 6 steps) and 25 s (160 k-points, 7 steps) on 16 vCPUs (AMD EPYC).", "Our DFT code, r²SCAN+rVV10 single point with band energies, 2 runs (8 atoms, 224 k-points): 14 s (bands at 14 k-points) and 25 s (bands at 538 k-points) on 16 vCPUs (AMD EPYC).", "Our DFT code, r²SCAN+rVV10 single point with density of states (8 atoms, 96 k-points, 768-point k-mesh for the density of states): 28 s on 16 vCPUs (AMD EPYC).", "Our DFT code, r²SCAN+rVV10+SOC single point with density of states (8 atoms, 96 k-points, 768-point k-mesh for the density of states): 59 s on 16 vCPUs (AMD EPYC).", "Our DFT code, r²SCAN+rVV10+SOC single point with band energies (8 atoms, 96 k-points, bands at 13 k-points): 18 s on 16 vCPUs (AMD EPYC).", "Together these used 76 vCPU-minutes."]}}